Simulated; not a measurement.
{"formula": "CsYBeTe3", "space_group": "Cmcm", "property": "spin–orbit splittings at the band edges", "method": {"name": "r²SCAN with spin–orbit coupling", "program": "dft", "known_error": "In our tests on 11 semiconductors with no atom heavier than tellurium, r²SCAN's split-off energies were typically 5% under the measured ones (in Carrier and Wei, arXiv:cond-mat/0403409), while its gaps are usually too narrow, and its spin splittings have had only one test against measurement (Sakano et al., arXiv:1205.3005)."}, "notes": ["The bands, and so the gap, were made self-consistent with spin–orbit coupling, with no atom moved.", "The crystal has an inversion, which with time reversal keeps every level twofold, so no band's spins are split.", "Coordinates of k are in the reciprocal axes of the conventional cell.", "The remaining notes are on the crystal's structure and ground state.", "The gap in r²SCAN+rVV10 is typically 20 to 30% too narrow, by our tests.", "With spin–orbit coupling a gap in r²SCAN+rVV10 is usually too narrow, so it needn't be nearer the real one than the gap without."], "structure": {"cell": {"a": 4.289, "b": 16.771, "c": 11.559}, "sites": [["Cs", "4c", 0, 0.2613, 0.25], ["Y", "4a", 0, 0, 0], ["Be", "4c", 0, 0.5406, 0.25], ["Te", "4c", 0, 0.9483, 0.25], ["Te", "8f", 0, 0.3796, 0.5707]], "relaxed_in": "r²SCAN+rVV10", "starting_structure": "a calculated one, made by putting other elements into a structure from the Materials Project or the Crystallography Open Database and relaxing it with the learned potential PET-OMat"}, "values": {"r²SCAN_gap_without_the_coupling_eV": 1.66, "r²SCAN_gap_with_the_coupling_eV": 1.47, "valence_top_at": "Γ", "conduction_bottom_at": "zone-boundary point k = (0, 1, 0)", "valence_spin_splitting_meV": 0, "valence_spin_splitting_coefficient_α_eV_Å": 0, "conduction_spin_splitting_meV": 0, "conduction_spin_splitting_coefficient_α_eV_Å": 0}, "ground_state": {"method": "r²SCAN+rVV10", "program": "dft", "energy_above_hull_meV_per_atom": 24, "magnetic_order": "none"}, "notes_on_the_results": {"notes": ["Without the coupling, neither edge is a threefold level that lies clear of the other bands, so no split-off energy is given."]}, "run_times": {"this_property": ["r²SCAN single point, 2 runs (12 atoms): 11 s (24 k-points) and 23 s (120 k-points) on 4 vCPUs (Intel Xeon).", "r²SCAN single point with band energies, 2 runs (12 atoms, 24 k-points): 13 s (bands at 8 k-points) and 17 s (bands at 49 k-points) on 4 vCPUs.", "r²SCAN+SOC single point with band energies (12 atoms, 24 k-points, with a search for the band edges over many further k-points): 28 s on 16 vCPUs (Intel Xeon).", "Together these used 12 vCPU-minutes."]}}